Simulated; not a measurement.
{"formula": "FrMo(SO4)2", "space_group": "P-3", "property": "electric field gradients and quadrupole couplings", "method": {"name": "r²SCAN+U (U = 2.7 eV on Mo)", "program": "dft", "known_error": "In our tests on 74 crystals, none a known magnet or with a U, 83 quadrupole couplings lay typically 10% from the measured ones, but small ones can be far off, and in four salts with nearly degenerate d orbitals Fe's Mössbauer splittings were mostly 1.6 to 3 times too large."}, "notes": ["The gradients are for atoms at rest. Vzz is the tensor's principal value of largest size. A coupling is the size of eQVzz/h, for the isotope's tabulated quadrupole moment Q (Stone, IAEA, INDC(NDS)-0833, 2021). A site's number counts its element's sites in the structure's order.", "We haven't compared a gradient at Fr with measurement, so the known error doesn't cover it.", "The gradients are those of the magnetic state, whose order, uneven filling of the orbitals or slight distortion can give a site a gradient or an asymmetry that the structure's symmetry forbids. Where it makes a site's atoms differ, the largest is given. An NQR line leaves out the hyperfine field of that order, which would split it.", "The values leave out spin–orbit coupling.", "The remaining notes are on the crystal's structure and ground state.", "Nearly all the compounds of Fr from which the hull is built are copies of like elements' compounds, so a missing competing phase is likelier than usual.", "The gap in r²SCAN+U may be too narrow, but a U on Mo or W can also open a gap in a crystal that is really a metal.", "r²SCAN+U can choose the wrong magnetic order, or give one to a crystal that really has none."], "caution": "The crystal's structure or ground state is in some doubt; see the notes after the results.", "structure": {"cell": {"a": 4.984, "c": 9.153}, "sites": [["Fr", "1a", 0, 0, 0], ["Mo", "1b", 0, 0, 0.5], ["S", "2d", "1/3", "2/3", 0.3071], ["O", "2d", "1/3", "2/3", 0.1484], ["O", "6g", 0.0697, 0.3707, 0.3617]], "relaxed_in": "r²SCAN+U (U = 2.7 eV on Mo)", "starting_structure": "a guess, made by putting other elements into another crystal's structure, with its cell estimated from like compounds, by learned potentials and a fit to DFT's volumes"}, "values": {"sites": {"Fr": {"Vzz_1e21_V_per_m2": 10.2, "asymmetry": 0.0}, "Mo": {"Vzz_1e21_V_per_m2": -1.61, "asymmetry": 0.0, "isotope": "95Mo", "quadrupole_coupling_size_MHz": 0.857, "highest_NQR_line_MHz": 0.257}, "S": {"Vzz_1e21_V_per_m2": -3.05, "asymmetry": 0.0, "isotope": "33S", "quadrupole_coupling_size_MHz": 5.12, "highest_NQR_line_MHz": 2.56}, "O1": {"Vzz_1e21_V_per_m2": 13.0, "asymmetry": 0.0, "Vzz_axis": "along c (towards a neighbouring S)", "isotope": "17O", "quadrupole_coupling_size_MHz": 8.03, "highest_NQR_line_MHz": 2.41}, "O2": {"Vzz_1e21_V_per_m2": 14.6, "asymmetry": 0.19, "Vzz_axis": "towards a neighbouring S", "isotope": "17O", "quadrupole_coupling_size_MHz": 9.04, "highest_NQR_line_MHz": 2.69}}}, "ground_state": {"method": "r²SCAN+U", "program": "dft", "energy_above_hull_meV_per_atom": 0, "magnetic_order": "ferromagnetic", "kind_of_order_is_decided_in_this_method": false}, "notes_on_the_results": {"notes": ["By Löwdin's projections, O1's p orbital along the axis of Vzz holds 1.46 electrons, and the two across it 1.79 each on average; O2's p orbital along the axis of Vzz holds 1.44 electrons, and the two across it 1.79 each on average. These counts move charge from anions to cations, so they compare only between sites with like neighbours, and to about 0.03 electron. In our tests such counts followed large changes of a gradient, but not always those of about 10%.", "The remaining notes are on the crystal's structure and ground state.", "The magnetic order is undecided, since the lowest states are too close to rank with confidence."]}, "run_times": {"this_property": ["r²SCAN+U single point with electric field gradients (12 atoms, 256 k-points, spin-polarised): 26 s on 16 vCPUs (Intel Xeon).", "r²SCAN+U single point (12 atoms, 256 k-points, spin-polarised): 24 s on 16 vCPUs (Intel Xeon).", "Together these used 13 vCPU-minutes."]}}